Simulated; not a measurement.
{"formula": "AuHfN", "space_group": "Pmmn", "property": "Bader charges", "method": {"name": "r²SCAN, with Bader's analysis of the density", "program": "our DFT code", "known_error": "In our tests on over 100 crystals, our DFT code's and VASP's mean charges of an element differed by 0.01 e in the median, and by about 0.3 e at most, in perchlorates, where our DFT code's match a calculation with all the electrons."}, "notes": ["A Bader charge is not an oxidation state: in a salt it's usually smaller, and in an alloy it also counts how the atoms share the space.", "Our own script averages the atoms' charges, and gives any maximum of the density on a bond between two like atoms of a non-metal or metalloid to those atoms.", "Electrons between the atoms, as in an electride, count as an atom's unless the density has a maximum there.", "The values leave out spin–orbit coupling."], "values": {"mean_charges_e": {"Au": -0.6, "Hf": 2.33, "N": -1.73}, "mean_basin_volumes_Å3": {"Au": 22.9, "Hf": 11.5, "N": 13.5}}, "structure": {"origin_choice": 2, "cell": {"a": 3.708, "b": 4.032, "c": 6.404}, "sites": [["Au", "2a", 0.25, 0.25, 0.0001], ["Hf", "2b", 0.25, 0.75, 0.636], ["N", "2a", 0.25, 0.25, 0.5226]], "relaxed_in": "r²SCAN", "starting_structure": "a calculated one from the Alexandria database"}, "ground_state": {"method": "r²SCAN", "program": "our DFT code", "energy_above_hull_meV_per_atom": 39, "magnetic_order": "none"}, "run_times": {"this_property": ["Our DFT code, r²SCAN single point with Bader charges (6 atoms, 900 k-points): 23 s on 4 vCPUs (AMD EPYC)."]}}